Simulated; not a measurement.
{"formula": "Ca2Cu3AgSb4", "space_group": "P-4m2", "property": "Mössbauer parameters", "of": {"nucleus": "121Sb"}, "method": {"name": "r²SCAN", "program": "dft", "known_error": "In our tests its isomer shifts missed 16 measured ones by 0.5 mm/s on average, and its quadrupole couplings missed 83 measured ones of various elements, three of them Sb's, by 10% in the median."}, "notes": ["The parameters are for atoms at rest. Velocities are for the γ ray of 37.13 keV. The coupling is eQVzz, for the ground level's tabulated quadrupole moment Q of −543 mb (Stone, IAEA, INDC(NDS)-0833, 2021). A site's number counts its element's sites in the structure's order.", "The isomer shift is against InSb, from the density at the nucleus by a straight line that is fitted to the measured shifts of 16 sites. In our tests that line put InSb itself at +0.47 mm/s, and not at zero. How well it ranks similar crystals hasn't been tested.", "Spin–orbit coupling is left out, which can move the gradients at and beside Sb. In our tests it moved some heavy elements' by next to nothing, and Bi's in Bi₂Se₃ by over half."], "caution": "Some of these results are doubtful; see the notes after them.", "structure": {"cell": {"a": 4.484, "c": 11.134}, "sites": [["Ca", "2g", 0, 0.5, 0.2379], ["Cu", "1a", 0, 0, 0], ["Cu", "2g", 0, 0.5, 0.6318], ["Ag", "1b", 0.5, 0.5, 0], ["Sb", "1c", 0.5, 0.5, 0.5], ["Sb", "1d", 0, 0, 0.5], ["Sb", "2g", 0, 0.5, 0.8569]], "relaxed_in": "r²SCAN", "starting_structure": "a calculated one from the Alexandria database"}, "values": {"sites": {"Sb1": {"isomer_shift_mm_per_s": -1.5, "quadrupole_coupling_mm_per_s": 10.78, "Vzz_1e21_V_per_m2": -24.6, "asymmetry": 0, "Vzz_axis": "along c"}, "Sb2": {"isomer_shift_mm_per_s": -1.48, "quadrupole_coupling_mm_per_s": 10.63, "Vzz_1e21_V_per_m2": -24.2, "asymmetry": 0, "Vzz_axis": "along c"}, "Sb3": {"isomer_shift_mm_per_s": 1.84, "quadrupole_coupling_mm_per_s": 0.75, "Vzz_1e21_V_per_m2": -1.7, "asymmetry": 0.3, "Vzz_axis": "along c (towards a neighbouring Cu)"}}, "mean_isomer_shift_mm_per_s": 0.17}, "ground_state": {"method": "r²SCAN", "program": "dft", "energy_above_hull_meV_per_atom": 61, "magnetic_order": "none"}, "notes_on_the_results": {"notes": ["At Sb3, a coarser mesh of k-points changes the quadrupole coupling by 0.04 mm/s.", "By Löwdin's projections, Sb1's valence shell holds 1.76 s and 3.66 p electrons, of which the p orbital along the axis of Vzz holds 1.45 electrons, and the two across it 1.10 each on average; Sb2's valence shell holds 1.76 s and 3.66 p electrons, of which the p orbital along the axis of Vzz holds 1.45 electrons, and the two across it 1.10 each on average; Sb3's valence shell holds 1.62 s and 4.23 p electrons, of which the p orbital along the axis of Vzz holds 1.41 electrons, and the two across it 1.41 each on average. These counts move charge from anions to cations, so they compare only between sites with like neighbours, and to about 0.03 electron. In our tests such counts followed large changes of a gradient, but not always those of about 10%. In a few test crystals an s electron was worth about −19 mm/s of shift, and a p electron +1."]}, "run_times": {"this_property": ["r²SCAN single point with electric field gradients (10 atoms, 1,690 k-points): 41 s on 16 vCPUs (Intel Xeon).", "r²SCAN single point with electric field gradients (10 atoms, 784 k-points): 84 s on 4 vCPUs (Intel Xeon).", "r²SCAN single point (10 atoms, 384 k-points): 58 s on 4 vCPUs (Intel Xeon).", "Together these used 20 vCPU-minutes."]}}